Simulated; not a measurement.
{"formula": "MnCuAs", "space_group": "P4/nmm", "property": "magnetocrystalline anisotropy and orbital moments", "method": {"name": "r²SCAN with spin–orbit coupling, in the projected form, by second variation, summed by tetrahedra", "program": "dft", "known_error": "On 20 ferromagnetic metals in our tests, given their measured structures and orders, it had the measured easy direction for 16 and the anisotropy constant within a factor of two for 10, but another order can reverse its sign. r²SCAN has no unique form for spins that can tilt. On 60 random magnets with small cells, in the DFT code but with smearing, older PAW data and coarser k-meshes, the spin–orbit part in its multicollinear form, which we trust less, differed from the projected form's by a median of 21%, and had the other sign for 6. In the projected form, second variation came within 10% of self-consistent runs for 56 of the 58 of those that had both."}, "notes": ["In the calculated order, spins are opposed in all of the Mn–Mn pairs at 3.36 Å and in none at 3.80 Å. The real crystal's pattern can be another.", "The anisotropy is for 0 K, and includes the dipolar energy. We haven't tested the orbital moments against measurements.", "The remaining notes are on the crystal's structure and ground state.", "r²SCAN can give a metal moments that are too large, or that the real one lacks, and can choose the wrong order.", "r²SCAN's large moments on Mn made several metals' volumes over 5% too large in our tests."], "values": {"anisotropy_constant_MJ_per_m3": -0.47, "anisotropy_energy_meV_per_magnetic_atom": -0.13, "easy_plane_at_right_angles_to": "c", "direction_is_clear_of_the_k_point_error": true, "orbital_moments_μB": {"spins along c": {"Mn": 0.017}, "spins along a": {"Mn": 0.014}}}, "structure": {"origin_choice": 2, "cell": {"a": 3.804, "c": 6.266}, "sites": [["Mn", "2c", 0.25, 0.25, 0.3395], ["Cu", "2a", 0.75, 0.25, 0], ["As", "2c", 0.25, 0.25, 0.7376]], "relaxed_in": "r²SCAN", "starting_structure": "a calculated one from the Materials Project"}, "measured": ["The measured direction of the moments of its Mn atoms is in the basal plane, by neutron diffraction, on a 500 nm film (Wadley et al., Scientific Reports, 2015).", "A measured direction is that of the real order, which may not be the calculated one, and can change with temperature."], "ground_state": {"method": "r²SCAN", "program": "dft", "energy_above_hull_meV_per_atom": 54, "magnetic_order": "antiferromagnetic"}, "notes_on_the_results": {"notes": ["Spin–orbit coupling is added to the collinear state by second variation. In r²SCAN the spin moments within atomic spheres are Mn ±3.97 μB.", "The spins lie in the plane at right angles to c. Along c they cost 0.134 meV per magnetic atom more, so K = −0.47 MJ/m³, to within about 0.03 from the k-points and how they are summed.", "In meV per magnetic atom, the energy along a less that along c is made of −0.062 from spin–orbit coupling in second variation with smearing, +0.001 from removing the smearing and −0.074 from the dipolar fields between the atoms (without a sample's shape). Half the change in each element's spin–orbit energy is Mn −0.064, Cu −0.029, As +0.031. That splits what two elements cause together equally between them, and would add up to the first part if second order were exact.", "Orbital moments are means over a site's atoms, projected on orthogonalised (Löwdin) atomic orbitals, in second variation, and positive where parallel to the atom's spin.", "The dipolar part is summed over the spin density of the run without spin–orbit coupling. It leaves out each atom's field on itself, taking an atom to be all the points that lie nearest to it. With touching spheres as the atoms, it would be −0.075 meV per magnetic atom, in place of −0.074.", "In its projected form, r²SCAN sees the spin density only along the direction that is being tested, so a tilt of the spins away from that direction has no exchange field.", "The finest k-mesh has 11,664 points. The directions' energies are summed on it by tetrahedra, which have no smearing but converge more slowly with the k-mesh. The density, the spin and orbital moments and the elements' shares have a Gaussian smearing of 0.1 eV. The PAW data and the cutoff, of 528 eV, are the defaults of the DFT code."]}, "run_times": {"this_property": ["r²SCAN single point (6 atoms, 432 k-points, spin-polarised): 41 s on 4 vCPUs (Intel Xeon).", "NumPy and SciPy, dipolar sum over the spin density: 5 s on 4 vCPUs (Intel Xeon).", "r²SCAN single point with force-theorem magnetic anisotropy, continued from the converged state, 2 runs (6 atoms, 432 k-points, spin-polarised): 5.5 min (3,456-point k-mesh for the non-self-consistent bands) and 8.9 min (11,664-point k-mesh for the non-self-consistent bands) on 4 vCPUs (Intel Xeon).", "Together these used 61 vCPU-minutes."]}}